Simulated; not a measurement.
{"formula": "KCu3O2(AsO4)2", "space_group": "C2/m", "property": "electric field gradients and quadrupole couplings", "method": {"name": "r²SCAN", "program": "dft", "known_error": "In our tests on 74 crystals, none a known magnet or with a U, 83 quadrupole couplings lay typically 10% from the measured ones, but small ones can be far off, and in four salts with nearly degenerate d orbitals Fe's Mössbauer splittings were mostly 1.6 to 3 times too large."}, "notes": ["The gradients are for atoms at rest. Vzz is the tensor's principal value of largest size. A coupling is the size of eQVzz/h, for the isotope's tabulated quadrupole moment Q (Stone, IAEA, INDC(NDS)-0833, 2021). A site's number counts its element's sites in the structure's order.", "The gradients are those of the magnetic state, whose order, uneven filling of the orbitals or slight distortion can give a site a gradient or an asymmetry that the structure's symmetry forbids. Where it makes a site's atoms differ, the largest is given. An NQR line leaves out the hyperfine field of that order, which would split it.", "The remaining notes are on the crystal's structure and ground state.", "r²SCAN can choose the wrong magnetic order, or give one to a crystal that really has none."], "caution": "Some of these results are doubtful; see the notes after them.", "structure": {"cell": {"a": 9.906, "b": 5.949, "c": 7.931, "beta": 115.65}, "sites": [["K", "2a", 0, 0, 0], ["Cu", "2c", 0, 0, 0.5], ["Cu", "4f", 0.25, 0.25, 0.5], ["As", "4i", 0.4429, 0, 0.238], ["O", "4i", 0.2073, 0, 0.5988], ["O", "4i", 0.2939, 0, 0.282], ["O", "4i", 0.3894, 0, 0.0045], ["O", "8j", 0.0467, 0.2596, 0.3349]], "relaxed_in": "r²SCAN", "starting_structure": "a calculated one from the Materials Project"}, "values": {"sites": {"K": {"Vzz_1e21_V_per_m2": -2.35, "asymmetry": 0.66, "isotope": "39K", "quadrupole_coupling_size_MHz": 3.43, "highest_NQR_line_MHz": 1.84}, "Cu1": {"Vzz_1e21_V_per_m2": 14.2, "asymmetry": 0.23, "Vzz_axis": "towards a neighbouring O", "isotope": "63Cu", "quadrupole_coupling_size_MHz": 75.5, "highest_NQR_line_MHz": 38.1}, "Cu2": {"Vzz_1e21_V_per_m2": -17.8, "asymmetry": 0.28, "Vzz_axis": "at 86° to its shortest bond (to O)", "isotope": "63Cu", "quadrupole_coupling_size_MHz": 94.5, "highest_NQR_line_MHz": 47.8}, "As": {"Vzz_1e21_V_per_m2": -8.22, "asymmetry": 0.86, "isotope": "75As", "quadrupole_coupling_size_MHz": 61.8, "highest_NQR_line_MHz": 34.5}, "O1": {"Vzz_1e21_V_per_m2": -10.1, "asymmetry": 0.36, "isotope": "17O", "quadrupole_coupling_size_MHz": 6.23, "highest_NQR_line_MHz": 1.82}, "O2": {"Vzz_1e21_V_per_m2": 13.6, "asymmetry": 0.03, "isotope": "17O", "quadrupole_coupling_size_MHz": 8.44, "highest_NQR_line_MHz": 2.53}, "O3": {"Vzz_1e21_V_per_m2": -13.5, "asymmetry": 0.45, "isotope": "17O", "quadrupole_coupling_size_MHz": 8.39, "highest_NQR_line_MHz": 2.43}, "O4": {"Vzz_1e21_V_per_m2": 12.4, "asymmetry": 0.88, "isotope": "17O", "quadrupole_coupling_size_MHz": 7.69, "highest_NQR_line_MHz": 2.07}}}, "ground_state": {"method": "r²SCAN", "program": "dft", "energy_above_hull_meV_per_atom": 104, "magnetic_order": "ferromagnetic", "kind_of_order_is_decided_in_this_method": false}, "notes_on_the_results": {"notes": ["By Löwdin's projections, Cu1's d orbitals hold 9.25 electrons, and dxy + dx²−y² − (dxz + dyz)/2 − dz² is +0.65, with z along the axis of Vzz; Cu2's d orbitals hold 9.12 electrons, and dxy + dx²−y² − (dxz + dyz)/2 − dz² is −0.70, with z along the axis of Vzz. These counts move charge from anions to cations, so they compare only between sites with like neighbours, and to about 0.03 electron. A positive imbalance makes Vzz more positive, but uneven p orbitals, which aren't counted, often outweigh it.", "Where the asymmetry is near 1, Vzz's sign and axis say little.", "The remaining notes are on the crystal's structure and ground state.", "Started from a learned potential's guess instead, DFT relaxes the crystal into another form, with space group C2/m and 13.32 Å³ per atom, which is 8 meV per atom lower.", "Another structure of this formula, one from the Materials Project in space group C2/m too but with its atoms arranged differently, lies 8 meV per atom below the crystal.", "Without a U, the gap in r²SCAN of a compound with moments on an open d shell can be several times too narrow."]}, "run_times": {"this_property": ["r²SCAN single point with electric field gradients (16 atoms, 240 k-points, spin-polarised): 31 s on 16 vCPUs (AMD EPYC).", "r²SCAN single point (16 atoms, 240 k-points, spin-polarised): 36 s on 16 vCPUs (AMD EPYC).", "Together these used 18 vCPU-minutes."]}}